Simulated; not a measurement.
{"formula": "Ba2BiScO6", "space_group": "Fm-3m", "property": "effective masses", "method": {"name": "r²SCAN without spin–orbit coupling or phonons, as the bare bands' conductivity masses, averaged over each edge's carriers at 300 K", "program": "The DFT code and BoltzTraP2 26.3.1", "known_error": "In our tests against HSE06 with spin–orbit coupling, r²SCAN's mean masses were 8% off for the electrons of 12 semiconductors and 13% off for the holes of nine, which were mostly too light."}, "notes": ["The distance to the next band is the least at one k-point, among the states within 0.1 eV of the edge.", "Spin–orbit coupling on its heavy atoms can change the masses markedly.", "The remaining notes are on the crystal's structure and ground state.", "The gap in r²SCAN is typically 20 to 30% too narrow, by our tests."], "values": {"electron_mass_mₑ": 0.56, "electron_density_of_states_mass_mₑ": 1.1, "effective_density_of_conduction_states_at_300_K_per_cm3": 3.1e+19, "conduction_bottom_at": "X", "distance_to_the_next_conduction_band_eV": 2.93, "hole_mass_mₑ": 2.0, "hole_density_of_states_mass_mₑ": 6.8, "effective_density_of_valence_states_at_300_K_per_cm3": 4.4e+20, "valence_top_at": "Γ", "distance_to_the_next_valence_band_eV": 0.0}, "structure": {"cell": {"a": 8.383}, "sites": [["Ba", "8c", 0.25, 0.25, 0.25], ["Bi", "4a", 0, 0, 0], ["Sc", "4b", 0.5, 0.5, 0.5], ["O", "24e", 0.2499, 0, 0]], "relaxed_in": "r²SCAN", "starting_structure": "a calculated one, made by putting other elements into a structure from the Materials Project or the Crystallography Open Database and relaxing it with the learned potential PET-OMat"}, "ground_state": {"method": "r²SCAN", "program": "dft", "energy_above_hull_meV_per_atom": 0, "magnetic_order": "none"}, "notes_on_the_results": {"notes": ["Three bands meet at the valence top.", "The remaining notes are on the crystal's structure and ground state.", "The crystal's relaxation began in space group R-3 with 10 atoms in the primitive cell, and ended within 0.03 Å of the higher symmetry of space group Fm-3m."]}, "run_times": {"this_property": ["r²SCAN single point with band energies (10 atoms, 4×4×4 k-mesh, bands at 60 k-points): 11 s on 4 vCPUs (AMD EPYC).", "r²SCAN single point with band energies, 4 runs (10 atoms, 4×4×4 k-mesh): from 9 s (bands at 264 k-points) to 14 s (bands at 320 k-points) on 16 vCPUs (AMD EPYC), summing to 47 s.", "BoltzTraP2, band interpolation and Boltzmann transport (10 atoms, 7 bands, 568 irreducible k-points): 11 s on 4 vCPUs (AMD EPYC).", "Together these used 14 vCPU-minutes."]}}